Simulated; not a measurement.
{"fragment": "Hf(HI)NI2", "formula": "HfHNI3", "face": "HfN(100)", "about": "Part of a network of reactions for the thermal atomic layer deposition of HfN on itself. The slab was cut from the crystal at rev-vdW-DF2's lattice (a = 4.529 Å), and is 6.9 Å thick, with its lowest 50% of atoms held and Hf and N outermost. In rev-vdW-DF2 it had the lowest surface energy of 6 endings with the film's own formula, of 6 low-index faces that aren't polar, each in its smallest cell. In rev-vdW-DF2's tests of this slab with Cl, CO and an adatom, a finer k-mesh than the energies' moved an energy of adsorption by up to 0.02 eV (1.1%), a wider cell (where the site was the same) by 0.01 eV (0.6%), and more held layers by 0.07 eV (3.0%), where the percentages are of those energies' mean size. Its low work function can bring the program's warning of density in the vacuum, but 7.5 Å more vacuum moved the energies of NH₃, NH₂ and Br by at most 0.001 eV (0.1% of their binding). Vibrations are taken on a rigid slab, so by the reduced mass the stretch of a bond to one of its N, other than H's, can be a quarter or more too low.", "method": "Plane-wave PAW DFT. rev-vdW-DF2 made the structures and vibrations, from starts that learned potentials proposed, and r²SCAN+rVV10, optB88-vdW and RPBE are single points on those structures. optB88-vdW is close kin to rev-vdW-DF2, so their agreement shows little, and RPBE has no dispersion, so it binds large fragments too weakly. A star marks what is adsorbed. Each fragment is alone in its cell on a clean face, where a film that grows is crowded and rough. Energies are electronic, with no zero-point energy unless they say so. The slab is Hf40N40, with its lowest 40 atoms held, in a cell of 1.03 nm² by 27.5 Å, with a dipole correction. Its k-mesh is 2×2 shifted for structures and 3×3 for energies, which are extrapolated from a Gaussian smearing of 0.2 eV. Each energy had a search for lower electronic states. rev-vdW-DF2's also tested for a magnet, and the other methods have spin only where it found one. Free molecules and solids were relaxed in rev-vdW-DF2 too, in cells and meshes of their own, and each method has one cutoff for them and the slab. Atoms count as bonded within 1.22 times the sum of their covalent radii plus 0.1 Å, and hollows of different stacking aren't told apart. Wavenumbers are with the slab held still, so by the reduced mass the stretch of a bond to one of its atoms is too low, by up to about half where that atom is much the lighter.", "search": "The learned potential PET-MAD relaxed 112 starts, which were made by docking it at random sites. It then tried 96 changes to the lowest. Another learned potential relaxed 144 more starts. DFT relaxed 5 of the proposed structures.", "known_errors": ["Against 9 binding energies of H, O and small molecules on Ru, Rh and Ir, derived from measurements, the mean absolute error was 0.33 eV (29% of the mean size) in rev-vdW-DF2, 0.49 (43%) in r²SCAN+rVV10, 0.33 (29%) in optB88-vdW and 0.29 (25%) in RPBE. In rev-vdW-DF2, all of them were too strong. RPBE's error is mostly that of NH₃ and two alkanes, which it binds too weakly or not at all. In rev-vdW-DF2, 7 differences between them of over 0.2 eV (0.61 on average) were 25% off, and 100% had the right sign. So rev-vdW-DF2 missed our pass mark (0.2 eV and 25%, with differences under 50% off and 85% right in sign). Trends between faces are barely tested. No measured case had a halogen, a precursor or a large ligand, or was on Mo or a compound.", "In all 26 whole reactions that were checked against tabulated enthalpies (of metal halides, carbonyls and RuO₄), all four methods put the way from the gaseous precursor to the film too far uphill, by a mean 1.6 to 1.9 eV a molecule (47% to 57% of the mean size). Their spread doesn't show this error, and how it's shared among the steps is unknown.", "A random 75 early fragments were searched again, about three times as hard and from another seed. In rev-vdW-DF2 that found a state over 0.1 eV lower (3% of a mean formation energy) in 6 of them, by at most 0.8 eV. The larger ones among them had had about 50 to 65 starts on PET-MAD, where later ones have 112."], "first_starts_that_became_something_else_on_PET-MAD": {"HfNI3* + H*": 60, "Hf(NH)I3*": 9, "HfNI2* + H* + I*": 5, "HfNI2* + HI*": 4, "others": 2}, "formation_energy_eV": {"reaction": "Hf(solid) + 3 HI(g) + NH3(g) → Hf(HI)NI2* + 2.5 H2(g)", "rev-vdW-DF2": -6.0, "r²SCAN+rVV10": -6.76, "optB88-vdW": -6.47, "RPBE": -4.09, "range": "2.67 eV, 46% of their mean size (0.76 eV without RPBE)", "signs": "agree"}, "in_rev-vdW-DF2": {"bonded": "Hf to 4 Hf and 1 N; I to 1 Hf (×3); N to 1 Hf", "bonds_to_the_slab_Å": {"Hf1–N(s)": [2.15], "Hf1–Hf(s)": [3.02, 3.17, 3.32, 3.36], "I2–Hf(s)": [3.2], "I4–Hf(s)": [3.05], "I5–Hf(s)": [3.02], "N6–Hf(s)": [2.03]}, "own_bonds_Å": {"Hf1–I2": 2.96, "I2–H3": 1.7, "Hf1–I4": 3.0, "Hf1–I5": 2.85, "Hf1–N6": 1.91}, "bader_charge_e": -0.97, "bader_charges_e": {"Hf1": 1.76, "I2": 0.05, "H3": -0.1, "I4": -0.66, "I5": -0.6, "N6": -1.42}, "work_function_eV": {"clean": 2.87, "with_it": 3.57}, "d_band_centre_of_the_bonded_atoms_when_clean_eV": 1.45, "largest_move_of_a_slab_atom_Å": 0.34, "wavenumbers_cm-1": "27 35 41 49 56 68 81 86 96 119 149 166 227 360 438 548 713 1700", "poses_and_their_eV_above_it_on_the_structures_mesh": [["Hf to 4 Hf and 1 N; I to 1 Hf (×3); N to 1 Hf", 0.0], ["Hf to 4 Hf and 1 N; I to 1 Hf (×2); N to 1 Hf", 0.15]], "structure_Å": "Hf1 0.00 0.00 2.19; I2 -1.81 -2.19 3.00; H3 -1.24 -3.77 3.24; I4 2.38 -1.66 2.96; I5 1.27 2.44 2.92; N6 -1.83 0.56 2.18; Hf(s) -1.01 -2.24 -0.10; Hf(s) 1.09 1.94 -0.05; Hf(s) -2.08 0.88 0.19; Hf(s) 2.13 -1.21 -0.05; N(s) 0.05 -0.14 0.05"}, "run_times": ["a search for a fragment's poses with the learned potential PET-MAD (86 atoms): 653 s on 16 vCPUs (AMD EPYC).", "relaxations with a learned potential, and not DFT (86 atoms): 26 s on one shared H100.", "rev-vdW-DF2 relaxation of a slab, 6 runs (80 to 86 atoms): 41 to 1,008 s each on 16 vCPUs (AMD EPYC, Intel Xeon).", "rev-vdW-DF2 single point on a slab, with a search for lower electronic states, 3 runs (80 to 86 atoms): 36 to 681 s each on 16 vCPUs (AMD EPYC, Intel Xeon).", "r²SCAN+rVV10 single point on a slab, with a search for lower electronic states, 2 runs (80 to 86 atoms): 239 to 328 s each on 16 vCPUs (AMD EPYC, Intel Xeon).", "optB88-vdW single point on a slab, with a search for lower electronic states, 2 runs (80 to 86 atoms): 70 to 99 s each on 16 vCPUs (Intel Xeon).", "RPBE single point on a slab, with a search for lower electronic states, 2 runs (80 to 86 atoms): 95 to 116 s each on 16 vCPUs (AMD EPYC, Intel Xeon).", "rev-vdW-DF2 force constants of an adsorbate by finite differences in the DFT code (86 atoms): 800 s on 16 vCPUs (Intel Xeon)."]}